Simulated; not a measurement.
{"material": "amorphous Al₇₄Si₂₆ oxide", "family": "silicate glasses and oxynitrides", "design": {"base": "Al", "second": "Si", "second_percent": 26, "third": null, "third_percent": 0, "fourth": null, "fourth_percent": 0, "nitrogen": 0}, "nominal_atomic_percent": {"Al": 28.14, "O": 61.98, "Si": 9.89}, "method": "The learned potential PET-MAD-S 1.6 cooled 6 melts of about 100 atoms (starting temperature 3900 to 4200 K) at 85 to 93 K/ps, with its pressure corrected to DFT's, to 45% of their starting temperature, and then to 300 K in a few ps. r²SCAN+rVV10 then relaxed each glass's atoms and volume at 0 K. Springs kept the hot anions from pairing. So fast a quench leaves more disorder than a real glass has, and the composition may really crystallise or unmix. VASP then calculated the cells in r²SCAN+rVV10 at one k-point, without spin. A cell counts as relaxed if no force is over 0.15 eV/Å. A learned potential proposes how the ions follow a strain or a field, and directions in which it slides are pinned. That can leave one cell's modulus a fifth too high. The moduli are Voigt's averages, an upper bound. Neighbours are counted within 1.32 times the cation's usual distance to its three nearest anions, and their means are over the cations. The mean bond length averages each kind of bond's median. The formation energy is from the elements' crystals and molecules, whose runs had their own cutoff and k-meshes, with no correction. The electrons' responses are plain r²SCAN's. The spectrum is of independent electrons on a finer mesh, with the empty bands raised by HSE06's shift. Tauc's line is fitted where α is 30,000 to 200,000 per cm, and no gap is given where it ends well below the cells' lowest transitions. The index is at 633 nm, from ε∞ in a finite field, with that spectrum's dispersion.", "check_against_measurements": {"summary": "Against measurements on dense films and bulk glasses of oxides and oxynitrides, this method's mean error, and its root-mean-square error in a change, were: density 1% low and 5% (45 cases); Young's modulus 18% low and 21% (29 cases); index 1% high and 3% (34 cases); dielectric constant κ 3% low and 37% (76 cases); Tauc gap 13% low and 23% (31 cases, and 1 with no value). Over amorphous materials of all sorts, they were 1% high and 2% for 50 bond lengths, and 1% high and 13% for 53 coordination numbers. No formation energy or thermal conductivity was compared.", "properties": {"density": {"bar": "met", "least_change_taken_as_resolved": "12%"}, "Young's modulus": {"bar": "missed, with an error in a change of 21% (23% among films), against a bar of 11% and 64% for predicting no change", "least_change_taken_as_resolved": "26%"}, "refractive index": {"bar": "missed, with an error in a change of 4.1% among films, against a bar of 3.5% and 19% for predicting no change", "least_change_taken_as_resolved": "7%"}, "dielectric constant κ": {"bar": "missed, with an error in a change of 37% (45% among films), against a bar of 15% and 90% for predicting no change", "least_change_taken_as_resolved": "45%"}, "Tauc gap": {"bar": "missed, with an error in a change of 23%, against a bar of 9% and 39% for predicting no change", "least_change_taken_as_resolved": "26%"}, "mean bond length": {"bar": "missed, with an error in a change of 2.7% among films, against a bar of 2% and 22% for predicting no change", "least_change_taken_as_resolved": "4%"}, "mean coordination number": {"bar": "missed, with an error in a change of 13% (15% among films), against a bar of 10% and 69% for predicting no change", "least_change_taken_as_resolved": "17%"}}}, "density_g_per_cm3": {"mean": 2.899, "standard_error": 0.052, "cells": 6}, "youngs_modulus_gpa": {"mean": 125.586, "standard_error": 4.898, "cells": 6}, "refractive_index": {"mean": 1.617, "standard_error": 0.014, "cells": 4}, "static_dielectric_constant": {"mean": 6.946, "standard_error": 0.352, "cells": 4}, "tauc_gap_ev": {"mean": 5.859, "standard_error": 0.05, "cells": 4}, "mean_coordination": {"mean": 4.441, "standard_error": 0.037, "cells": 6}, "mean_bond_length_angstrom": {"mean": 1.771, "standard_error": 0.003, "cells": 6}, "formation_energy_ev_per_atom": {"mean": -3.123, "standard_error": 0.004, "cells": 6}, "reuss_lower_bound_on_youngs_modulus_gpa": 116.97, "neighbours": {"Al": {"O": {"number": 4.583, "median_distance_angstrom": 1.812}}, "O": {"Al": {"number": 2.081, "median_distance_angstrom": 1.812}, "Si": {"number": 0.643, "median_distance_angstrom": 1.636}}, "Si": {"O": {"number": 4.034, "median_distance_angstrom": 1.636}}}, "spectrum": {"note": "Near and below the gap it includes the defect states that so fast a quench leaves.", "photon_energy_ev": [4.9, 5.4, 5.9, 6.4, 6.9, 7.4, 7.9, 8.4, 8.9], "epsilon_2": [0.0, 0.002, 0.014, 0.047, 0.151, 0.299, 0.446, 0.648, 0.827]}, "notes_on_the_results": {"remarks": ["HSE06's highest filled and lowest empty levels at Γ, which may be a defect's, lie 5.95, 5.45, 5.77, 5.11 eV apart in the cells. It puts the six levels on each side of the gap 1.15 eV further apart, on average, than r²SCAN does.", "Tauc's line is fitted to the cells' mean r²SCAN spectrum of independent electrons, raised by that much, where α is 30,000 to 200,000 cm⁻¹. α first reaches 10,000 cm⁻¹ at 6.45 eV and 100,000 cm⁻¹ at 8.00 eV.", "The cells' own indices are 1.650, 1.622, 1.583, 1.611, and those cells' mean density is 2.899 g/cm³."]}, "run_times": ["melt and quench on the learned potential PET-MAD-S 1.6 (with VASP's single points, to correct its pressure), 6 runs (97 to 100 atoms): 4,912 to 6,642 s each on 4 vCPUs (AMD EPYC, Intel Xeon).", "r²SCAN+rVV10 relaxation in VASP, 6 runs (97 to 100 atoms): 165 to 815 s each on 16 vCPUs (AMD EPYC, Intel Xeon).", "r²SCAN response to a field in VASP, 4 runs (100 atoms): 798 to 1,053 s each on 16 vCPUs (AMD EPYC).", "r²SCAN response to a field in VASP (again, by damped steps, as the Born charges had missed their sum rule) (100 atoms): 676 s on 16 vCPUs (Intel Xeon).", "r²SCAN+rVV10 force constants in VASP, 4 runs (100 atoms): 365 to 678 s each on 16 vCPUs (AMD EPYC).", "r²SCAN+rVV10 elastic constants in VASP, 6 runs (97 to 100 atoms): 517 to 999 s each on 16 vCPUs (AMD EPYC, Intel Xeon).", "HSE06 levels in VASP, 4 runs (100 atoms): 101 to 207 s each on 16 vCPUs (AMD EPYC, Intel Xeon).", "r²SCAN optical spectrum in VASP, 4 runs (100 atoms): 263 to 502 s each on 16 vCPUs (AMD EPYC, Intel Xeon)."]}